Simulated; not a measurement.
{"material": "amorphous SiO₂/largely crystalline HfO₂ with an oxide layer of 75% Gd and 25% Ge", "family": "dipole layers between amorphous silica and largely crystalline hafnia", "design": {"dopant": "Ge", "codopant": "Gd", "share": 75}, "added_cations_1e14_per_cm2": {"Gd": 5.44, "Ge": 1.81}, "method": "Learned potentials made this structure. NEP89 quenched the two films, and PET-MAD relaxed them, and then, with every mass set to 25 u, melted the middle of the stack at 5000 K, held it at 3200 K for 4.5 ps, cooled it to 1400 K in 9 ps and then to 100 K, and relaxed it. r²SCAN in VASP at 420 eV (PAW, Γ point, dipole correction) then relaxed it for up to 12 steps, towards 0.12 eV/Å. Atoms tagged 0 stayed where the potentials put them, and those tagged 2 moved as one body. A threshold shift is the vacuum step of a blank, which is the same stack with a layer of HfO₂, less this stack's. The learned potential is poor for open 4f shells, so it melted Y in place of Gd, and only the DFT relaxation tells the two apart. There Gd is trivalent, with its 4f electrons held in the core, so their levels are left out of the gap. Our DFT code has no PAW file of Eu, Gd or Yb with 4f in the core, so VASP calculated these cells. The undoped ones are our DFT code's.", "check_against_measurements": "This method missed its check: for six elements, differences between mean shifts were 0.32 V off, where 0.25 was allowed and predicting no change gives 0.44. That supports a large change's direction, and not its size. The other quantities are unchecked. Measured with Gd alone, in other stacks: about −0.35 V from a cap of unknown dose, though +0.11 V without the gate's silicon overlayer (Caraveo-Frescas et al., Applied Physics Letters, 2012). No measured shift was compared for Ge.", "limits": "There is no silicon channel, gate metal or fixed charge, and the layer was put at the interface by hand. The potentials have no explicit long-range electrostatics. PET-MAD's energies favour large dipoles more than r²SCAN's do, so it probably exaggerates differences between layers. The slab's free faces can set its gap. The melt's height is fixed by an assumed volume for each oxide, which the added thickness mostly repeats.", "note": "This is one small glass. Its step scatters from glass to glass by 0.6 to 1.2 V, depending on the layer, so only the mean of many is a prediction. A state's shares are of its weight inside VASP's PAW spheres, and another division would give other shares.", "zero_of_the_shifts": "The blank only adds HfO₂ to HfO₂, which should shift nothing, yet its vacuum step lies 0.26 ± 0.05 V from that of the stack with no layer, for an unknown cause. So the zero of these shifts is unsure by about that much, and those from the blank were mostly more negative than the measured ones.", "threshold_shift_of_all_cells_V": {"mean": -0.382, "standard_error": 0.074, "cells": 127, "mean_from_the_stack_with_no_layer": -0.122}, "r2SCAN": {"vacuum_step_hafnia_less_silica_eV": -0.742, "slab_gap_eV": 4.355, "highest_filled_state_shares": {"Si": 0.0, "O": 0.91, "Hf": 0.07, "Ge": 0.0, "Gd": 0.01}, "lowest_empty_state_shares": {"Si": 0.03, "O": 0.31, "Hf": 0.19, "Ge": 0.13, "Gd": 0.34}, "threshold_shift_V": -0.801, "largest_force_left_eV_per_angstrom": 0.185, "dopants": {"Gd": {"effective_coordination_number": 4.94, "oxygen_bond_angstrom": 2.267, "share_of_its_oxygens_on_Si": 0.52, "share_of_its_oxygens_on_Hf": 0.36}, "Ge": {"effective_coordination_number": 3.96, "oxygen_bond_angstrom": 1.761, "share_of_its_oxygens_on_Si": 0.38, "share_of_its_oxygens_on_Hf": 0.25}}, "Si_O_Si_bridges": 40, "oxygens_on_one_Si": 16, "O_O_bonds": 0}, "structure_from_the_learned_potentials": {"cell_angstrom": [10.5, 10.5, 29.0], "elements": "Si O Si Si Si O O O O Si O O Si O O O O O Si O O Si O O Si Si O Si O Si O O O O Si O O Si O Si O O O Si Si O Si Si Si O Si O O O Si O O O O O O O O Si O O O O O Si O O Hf O Hf O O O O O O Hf O O O Hf Hf O Hf O O Hf Hf Hf O O Hf O Hf O O Hf Hf Hf O Hf O O O Hf O O Hf Hf Hf O O O O O O Hf O O Hf O O O O O O O O O O Hf O O Hf Hf O O O O O Ge O O O Gd Gd O O Gd Gd Gd O O O Ge O O O Gd O", "tags": "000010011100010000011100110110011101101110000110110000111001101111001000221212122212212122222111211121122122221122122121122111222221111112111111111111111111111111111", "positions_angstrom": [[8.664, 9.329, 6.119], [10.185, 8.838, 6.058], [7.684, 6.596, 5.972], [7.259, 2.282, 8.398], [9.049, 7.826, 11.233], [2.057, 10.131, 6.04], [5.978, 1.662, 7.604], [5.294, 5.548, 10.242], [6.581, 5.951, 13.175], [2.806, 2.374, 8.996], [9.453, 3.037, 5.125], [3.985, 9.291, 7.515], [4.941, 5.082, 6.145], [10.171, 0.207, 9.098], [10.035, 4.465, 7.374], [1.264, 8.725, 8.104], [8.048, 9.364, 7.639], [1.68, 3.224, 8.171], [7.469, 8.053, 8.439], [4.459, 7.66, 11.812], [3.534, 7.355, 9.349], [2.298, 0.538, 11.416], [6.226, 5.941, 5.629], [8.746, 0.332, 5.509], [5.249, 4.414, 9.079], [6.662, 4.312, 12.911], [8.416, 2.32, 7.283], [9.257, 1.32, 9.899], [4.167, 3.247, 9.241], [5.539, 1.998, 6.058], [4.389, 0.881, 5.788], [3.006, 5.581, 11.379], [10.342, 8.365, 10.395], [7.658, 1.197, 9.526], [3.386, 0.126, 6.83], [2.44, 1.893, 10.505], [0.454, 5.106, 9.767], [2.026, 5.938, 5.993], [9.436, 1.023, 11.475], [4.787, 9.342, 11.69], [6.793, 3.789, 8.907], [6.88, 1.986, 5.136], [7.811, 8.13, 5.371], [4.512, 8.522, 8.816], [0.859, 4.606, 8.288], [9.566, 2.852, 9.605], [10.362, 1.779, 12.59], [1.22, 8.806, 6.482], [4.03, 6.535, 10.643], [7.407, 3.911, 11.563], [9.922, 4.499, 5.745], [8.8, 5.603, 5.35], [1.813, 5.718, 7.594], [5.887, 7.891, 8.298], [0.708, 3.564, 16.503], [1.641, 4.91, 16.472], [4.912, 9.495, 10.064], [4.932, 5.23, 7.749], [3.539, 5.602, 5.527], [1.848, 9.891, 10.369], [1.255, 0.924, 12.594], [0.9, 5.006, 5.229], [3.592, 10.367, 12.119], [0.621, 9.421, 9.444], [7.906, 7.811, 9.997], [9.387, 6.279, 11.671], [4.967, 3.49, 5.834], [1.839, 7.519, 5.74], [8.654, 8.605, 12.582], [8.409, 1.913, 5.712], [7.998, 6.759, 7.587], [3.024, 1.074, 8.073], [6.23, 5.233, 22.349], [7.342, 3.483, 22.058], [9.843, 10.438, 19.706], [10.063, 10.48, 21.861], [0.786, 10.367, 18.257], [7.672, 1.734, 23.872], [9.855, 3.696, 15.628], [4.864, 1.73, 23.824], [10.062, 3.476, 21.857], [3.566, 10.48, 23.448], [10.164, 6.923, 15.053], [2.094, 10.479, 22.056], [7.343, 10.485, 22.059], [1.482, 6.786, 15.586], [0.978, 1.73, 22.338], [0.7, 5.206, 20.231], [0.98, 8.73, 22.34], [2.422, 8.731, 23.87], [2.421, 1.733, 23.864], [8.818, 3.48, 23.446], [0.98, 5.229, 22.339], [9.673, 3.425, 19.756], [0.695, 8.654, 20.176], [5.861, 3.631, 18.127], [6.231, 8.734, 22.347], [5.154, 3.866, 13.214], [9.785, 6.955, 19.758], [2.05, 6.109, 13.799], [4.814, 10.483, 21.864], [2.018, 5.189, 18.71], [1.803, 1.646, 18.304], [8.817, 10.482, 23.447], [7.674, 5.231, 23.875], [4.758, 10.382, 19.714], [10.116, 1.731, 23.817], [4.864, 5.232, 23.823], [2.092, 6.98, 22.057], [6.228, 1.733, 22.348], [3.009, 3.315, 18.709], [3.152, 6.784, 18.186], [3.566, 6.979, 23.449], [3.564, 3.48, 23.448], [1.889, 8.569, 18.365], [10.061, 6.979, 21.857], [4.864, 8.73, 23.82], [6.968, 8.185, 15.358], [2.421, 5.23, 23.869], [5.993, 8.647, 20.216], [8.671, 1.677, 19.846], [8.82, 6.98, 23.448], [7.674, 8.736, 23.874], [0.751, 1.766, 20.124], [7.293, 5.156, 18.354], [8.671, 5.194, 19.977], [4.813, 6.981, 21.864], [10.116, 5.228, 23.814], [4.813, 3.48, 21.865], [2.093, 3.482, 22.052], [10.116, 8.726, 23.816], [7.786, 3.936, 14.131], [8.579, 10.258, 18.089], [6.0, 10.277, 18.18], [5.646, 1.758, 20.141], [7.362, 8.76, 18.614], [8.35, 7.005, 18.236], [7.342, 6.984, 22.064], [4.719, 3.615, 19.728], [4.538, 7.011, 19.698], [3.455, 8.75, 19.742], [8.686, 8.725, 20.129], [6.0, 5.353, 20.058], [0.652, 6.883, 18.229], [9.411, 1.406, 13.907], [8.615, 2.615, 14.952], [4.334, 6.776, 15.416], [5.764, 7.359, 17.965], [3.385, 0.582, 18.521], [7.224, 1.668, 18.049], [4.247, 5.815, 13.474], [7.589, 1.507, 15.778], [1.961, 8.506, 16.391], [7.6, 9.856, 13.95], [8.682, 4.708, 10.096], [8.237, 6.256, 14.604], [0.484, 3.58, 18.161], [3.486, 5.296, 20.14], [8.432, 3.571, 18.062], [5.82, 7.075, 16.204], [1.475, 2.171, 16.363], [6.007, 9.698, 12.638], [6.926, 5.67, 16.307], [0.933, 5.293, 12.008], [0.12, 3.354, 12.474]]}, "structure_after_r2SCAN": {"cell_angstrom": [10.5, 10.5, 29.0], "elements": "Si O Si Si Si O O O O Si O O Si O O O O O Si O O Si O O Si Si O Si O Si O O O O Si O O Si O Si O O O Si Si O Si Si Si O Si O O O Si O O O O O O O O Si O O O O O Si O O Hf O Hf O O O O O O Hf O O O Hf Hf O Hf O O Hf Hf Hf O O Hf O Hf O O Hf Hf Hf O Hf O O O Hf O O Hf Hf Hf O O O O O O Hf O O Hf O O O O O O O O O O Hf O O Hf Hf O O O O O Ge O O O Gd Gd O O Gd Gd Gd O O O Ge O O O Gd O", "tags": "000010011100010000011100110110011101101110000110110000111001101111001000221212122212212122222111211121122122221122122121122111222221111112111111111111111111111111111", "positions_angstrom": [[8.664, 9.329, 6.119], [10.185, 8.838, 6.058], [7.684, 6.596, 5.972], [7.259, 2.282, 8.398], [9.034, 7.828, 11.249], [2.057, 10.131, 6.04], [5.978, 1.662, 7.604], [5.296, 5.542, 10.24], [6.566, 5.847, 13.004], [2.802, 2.37, 8.999], [9.453, 3.037, 5.125], [3.985, 9.291, 7.515], [4.941, 5.082, 6.145], [10.189, 0.205, 9.071], [10.035, 4.465, 7.374], [1.264, 8.725, 8.104], [8.048, 9.364, 7.639], [1.68, 3.224, 8.171], [7.469, 8.053, 8.439], [4.475, 7.661, 11.794], [3.536, 7.353, 9.344], [2.326, 0.504, 11.41], [6.226, 5.941, 5.629], [8.746, 0.332, 5.509], [5.241, 4.41, 9.077], [6.728, 4.208, 12.806], [8.416, 2.32, 7.283], [9.282, 1.325, 9.875], [4.16, 3.244, 9.241], [5.539, 1.998, 6.058], [4.389, 0.881, 5.788], [3.008, 5.561, 11.357], [10.322, 8.382, 10.414], [7.675, 1.194, 9.518], [3.386, 0.126, 6.83], [2.446, 1.864, 10.5], [0.457, 5.119, 9.76], [2.026, 5.938, 5.993], [9.493, 0.996, 11.438], [4.812, 9.328, 11.676], [6.777, 3.787, 8.871], [6.88, 1.986, 5.136], [7.811, 8.13, 5.371], [4.512, 8.522, 8.816], [0.859, 4.606, 8.288], [9.568, 2.859, 9.57], [10.415, 1.726, 12.569], [1.22, 8.806, 6.482], [4.031, 6.537, 10.643], [7.475, 3.798, 11.463], [9.922, 4.499, 5.745], [8.8, 5.603, 5.35], [1.813, 5.718, 7.594], [5.887, 7.891, 8.298], [0.763, 3.47, 16.355], [1.712, 4.798, 16.367], [4.925, 9.5, 10.049], [4.932, 5.23, 7.749], [3.539, 5.602, 5.527], [1.866, 9.864, 10.36], [1.287, 0.851, 12.596], [0.9, 5.006, 5.229], [3.617, 10.343, 12.114], [0.623, 9.415, 9.447], [7.907, 7.806, 9.998], [9.346, 6.272, 11.686], [4.967, 3.49, 5.834], [1.839, 7.519, 5.74], [8.64, 8.536, 12.642], [8.409, 1.913, 5.712], [7.998, 6.759, 7.587], [3.024, 1.074, 8.073], [6.135, 5.137, 22.14], [7.247, 3.387, 21.849], [9.74, 10.36, 19.519], [9.968, 10.384, 21.652], [0.644, 10.292, 18.066], [7.577, 1.638, 23.663], [9.923, 3.642, 15.491], [4.768, 1.634, 23.615], [9.967, 3.38, 21.647], [3.471, 10.384, 23.238], [10.264, 6.808, 14.939], [1.999, 10.383, 21.846], [7.248, 10.389, 21.85], [1.551, 6.734, 15.58], [0.883, 1.634, 22.128], [0.631, 5.12, 20.027], [0.885, 8.634, 22.131], [2.326, 8.635, 23.661], [2.326, 1.637, 23.654], [8.723, 3.384, 23.236], [0.885, 5.133, 22.13], [9.61, 3.345, 19.552], [0.632, 8.576, 19.982], [5.798, 3.6, 17.946], [6.136, 8.638, 22.138], [5.26, 3.664, 13.139], [9.754, 6.878, 19.541], [2.113, 6.005, 13.809], [4.719, 10.387, 21.655], [1.982, 5.087, 18.546], [1.741, 1.515, 18.145], [8.722, 10.386, 23.238], [7.579, 5.135, 23.665], [4.681, 10.246, 19.522], [10.02, 1.635, 23.608], [4.769, 5.136, 23.614], [1.997, 6.884, 21.847], [6.132, 1.637, 22.139], [2.958, 3.15, 18.585], [3.102, 6.691, 18.01], [3.471, 6.883, 23.239], [3.469, 3.384, 23.238], [1.877, 8.574, 18.228], [9.966, 6.883, 21.648], [4.769, 8.634, 23.611], [6.978, 8.187, 15.318], [2.326, 5.134, 23.66], [5.934, 8.56, 20.027], [8.604, 1.611, 19.653], [8.725, 6.884, 23.239], [7.579, 8.64, 23.665], [0.673, 1.666, 19.94], [7.25, 5.087, 18.178], [8.621, 5.117, 19.768], [4.718, 6.885, 21.655], [10.021, 5.132, 23.604], [4.718, 3.384, 21.656], [1.998, 3.386, 21.843], [10.021, 8.63, 23.607], [7.877, 3.928, 14.011], [8.472, 10.18, 17.91], [5.89, 10.132, 17.979], [5.536, 1.643, 19.908], [7.303, 8.661, 18.432], [8.325, 6.933, 18.051], [7.247, 6.888, 21.855], [4.664, 3.526, 19.545], [4.486, 6.893, 19.519], [3.411, 8.603, 19.632], [8.631, 8.637, 19.929], [5.949, 5.256, 19.896], [0.648, 6.825, 18.025], [9.457, 1.354, 13.871], [8.648, 2.602, 14.86], [4.342, 6.743, 15.291], [5.751, 7.197, 17.836], [3.203, 0.277, 18.351], [7.107, 1.589, 17.893], [4.272, 5.598, 13.426], [7.552, 1.482, 15.603], [1.986, 8.505, 16.273], [7.586, 9.938, 13.977], [8.679, 4.769, 10.009], [8.286, 6.37, 14.362], [0.459, 3.463, 17.994], [3.435, 5.184, 19.946], [8.383, 3.502, 17.861], [5.839, 6.994, 16.065], [1.516, 2.07, 16.212], [6.054, 9.715, 12.583], [6.963, 5.611, 16.108], [0.915, 5.303, 12.064], [0.194, 3.296, 12.458]]}, "run_times": ["melt and quench of 2 cells with the learned potential PET-MAD, 64 runs (165 atoms): 3,140 to 6,475 s each on 4 vCPUs (AMD EPYC, Intel Xeon).", "r²SCAN relaxation in VASP, 128 runs (165 atoms): 1,196 to 7,557 s each on 16 vCPUs (AMD EPYC, Intel Xeon).", "HSE06 single point in VASP, 4 runs (165 atoms): 1,632 to 2,377 s each on 16 vCPUs (AMD EPYC)."]}